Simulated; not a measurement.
{"formula": "MnMoF5", "space_group": "C2/c", "property": "infrared spectrum", "method": {"name": "r²SCAN+U (U = 1.7 eV on Mn and 2.7 eV on Mo), from the harmonic vibrations at Γ and the Born charges, with those charges from Berry phases, and with the electronic permittivity in HSE06", "program": "dft", "known_error": "In our tests of r²SCAN on 200 measured infrared and Raman lines of 41 crystals, half of the frequencies were within 1.6% and nine in ten within 7%, soft ones worst, but no intensity was compared with a measurement; none of those tests was on a magnet."}, "notes": ["In our tests HSE06's electronic permittivity was 5% below the measured one in MnO, and 7 to 25% below PBEsol+U's in four oxides.", "By symmetry, the optical modes are 8Ag + 10Bg, seen in Raman spectra alone; and 10Au + 11Bu, seen in infrared spectra alone.", "Only a few kinds of bond are examined in naming a mode's motion, so it may also stretch others.", "The lines are at their harmonic, transverse frequencies. Stability away from Γ wasn't calculated. Intensities are areas, averaged over directions and for a mole of the formula as it's written. A relative one has the largest as 100, and is null where symmetry forbids the line. Brackets give the direction of the field that is absorbed. Only the main shares of the kinetic energy are given.", "The remaining notes are on the crystal's structure and ground state.", "The gap in r²SCAN+U may be too narrow, but a U on Mo or W can also open a gap in a crystal that is really a metal.", "r²SCAN+U can choose the wrong magnetic order, or give one to a crystal that really has none."], "caution": "The crystal's structure or ground state is in some doubt; see the notes after the results.", "structure": {"cell": {"a": 8.867, "b": 6.576, "c": 7.69, "beta": 114.87}, "sites": [["Mn", "4e", 0, 0.4735, 0.25], ["Mo", "4a", 0, 0, 0], ["F", "4e", 0, 0.1221, 0.25], ["F", "8f", 0.0219, 0.3062, 0.9603], ["F", "8f", 0.25, 0.4538, 0.3615]], "relaxed_in": "r²SCAN+U (U = 1.7 eV on Mn and 2.7 eV on Mo)", "starting_structure": "a calculated one from the Alexandria database"}, "values": {"infrared_active_lines": 21, "strongest_line_cm-1": 519, "its_intensity_km_per_mol": 748, "total_intensity_km_per_mol": 2159, "highest_polar_longitudinal_frequency_cm-1": 657, "lines": [{"frequency_cm-1": 40, "symmetry": "Bg", "relative_intensity": null, "raman_active": true, "kinetic_energy": "F 98%"}, {"frequency_cm-1": 54, "symmetry": "Bu (⊥ b)", "relative_intensity": 7, "raman_active": false, "kinetic_energy": "F 47%, Mo 28%, Mn 25%"}, {"frequency_cm-1": 63, "symmetry": "Bg", "relative_intensity": null, "raman_active": true, "kinetic_energy": "F 98%"}, {"frequency_cm-1": 81, "symmetry": "Bg", "relative_intensity": null, "raman_active": true, "kinetic_energy": "F 56%, Mn 44%"}, {"frequency_cm-1": 90, "symmetry": "Ag", "relative_intensity": null, "raman_active": true, "kinetic_energy": "F 100%"}, {"frequency_cm-1": 112, "symmetry": "Ag", "relative_intensity": null, "raman_active": true, "kinetic_energy": "F 99%"}, {"frequency_cm-1": 119, "symmetry": "Au (∥ b)", "relative_intensity": 0, "raman_active": false, "kinetic_energy": "F 88%"}, {"frequency_cm-1": 120, "symmetry": "Bu (⊥ b)", "relative_intensity": 5, "raman_active": false, "kinetic_energy": "F 44%, Mn 40%, Mo 16%"}, {"frequency_cm-1": 140, "symmetry": "Bu (⊥ b)", "relative_intensity": 0, "raman_active": false, "kinetic_energy": "F 95%"}, {"frequency_cm-1": 147, "symmetry": "Au (∥ b)", "relative_intensity": 8, "raman_active": false, "kinetic_energy": "F 64%, Mo 23%"}, {"frequency_cm-1": 154, "symmetry": "Ag", "relative_intensity": null, "raman_active": true, "kinetic_energy": "Mn 70%, F 30%"}, {"frequency_cm-1": 156, "symmetry": "Au (∥ b)", "relative_intensity": 4, "raman_active": false, "kinetic_energy": "F 87%"}, {"frequency_cm-1": 168, "symmetry": "Bu (⊥ b)", "relative_intensity": 3, "raman_active": false, "kinetic_energy": "F 59%, Mo 34%"}, {"frequency_cm-1": 171, "symmetry": "Bg", "relative_intensity": null, "raman_active": true, "kinetic_energy": "F 99%"}, {"frequency_cm-1": 176, "symmetry": "Au (∥ b)", "relative_intensity": 9, "raman_active": false, "kinetic_energy": "F 49%, Mo 28%, Mn 24%"}, {"frequency_cm-1": 184, "symmetry": "Ag", "relative_intensity": null, "raman_active": true, "kinetic_energy": "F 89%"}, {"frequency_cm-1": 194, "symmetry": "Ag", "relative_intensity": null, "raman_active": true, "kinetic_energy": "F 83%, Mn 17%"}, {"frequency_cm-1": 201, "symmetry": "Bg", "relative_intensity": null, "raman_active": true, "kinetic_energy": "F 79%, Mn 21%"}, {"frequency_cm-1": 207, "symmetry": "Bu (⊥ b)", "relative_intensity": 2, "raman_active": false, "kinetic_energy": "F 94%"}, {"frequency_cm-1": 218, "symmetry": "Au (∥ b)", "relative_intensity": 0, "raman_active": false, "kinetic_energy": "F 55%, Mo 44%"}, {"frequency_cm-1": 219, "symmetry": "Bu (⊥ b)", "relative_intensity": 9, "raman_active": false, "kinetic_energy": "F 75%, Mn 18%"}, {"frequency_cm-1": 246, "symmetry": "Bg", "relative_intensity": null, "raman_active": true, "kinetic_energy": "Mn 67%, F 33%"}, {"frequency_cm-1": 254, "symmetry": "Bg", "relative_intensity": null, "raman_active": true, "kinetic_energy": "Mn 55%, F 45%"}, {"frequency_cm-1": 257, "symmetry": "Au (∥ b)", "relative_intensity": 4, "raman_active": false, "kinetic_energy": "F 62%, Mn 27%", "motion": "stretches Mn–F"}, {"frequency_cm-1": 258, "symmetry": "Au (∥ b)", "relative_intensity": 0, "raman_active": false, "kinetic_energy": "Mo 55%, F 41%"}, {"frequency_cm-1": 258, "symmetry": "Bu (⊥ b)", "relative_intensity": 13, "raman_active": false, "kinetic_energy": "F 56%, Mo 40%"}, {"frequency_cm-1": 301, "symmetry": "Ag", "relative_intensity": null, "raman_active": true, "kinetic_energy": "F 99%", "motion": "stretches Mn–F"}, {"frequency_cm-1": 311, "symmetry": "Bu (⊥ b)", "relative_intensity": 0, "raman_active": false, "kinetic_energy": "Mn 50%, Mo 39%"}, {"frequency_cm-1": 390, "symmetry": "Au (∥ b)", "relative_intensity": 3, "raman_active": false, "kinetic_energy": "F 57%, Mo 40%", "motion": "stretches Mo–F and Mn–F"}, {"frequency_cm-1": 445, "symmetry": "Bu (⊥ b)", "relative_intensity": 22, "raman_active": false, "kinetic_energy": "F 76%, Mo 23%", "motion": "stretches Mo–F"}, {"frequency_cm-1": 453, "symmetry": "Au (∥ b)", "relative_intensity": 57, "raman_active": false, "kinetic_energy": "F 73%, Mo 27%", "motion": "stretches Mo–F"}, {"frequency_cm-1": 480, "symmetry": "Ag", "relative_intensity": null, "raman_active": true, "kinetic_energy": "F 99%", "motion": "stretches Mo–F and Mn–F"}, {"frequency_cm-1": 484, "symmetry": "Bg", "relative_intensity": null, "raman_active": true, "kinetic_energy": "F 100%", "motion": "stretches Mo–F"}, {"frequency_cm-1": 497, "symmetry": "Bu (⊥ b)", "relative_intensity": 31, "raman_active": false, "kinetic_energy": "F 85%", "motion": "stretches Mo–F"}, {"frequency_cm-1": 519, "symmetry": "Bu (⊥ b)", "relative_intensity": 100, "raman_active": false, "kinetic_energy": "F 81%", "motion": "stretches Mo–F and Mn–F"}, {"frequency_cm-1": 527, "symmetry": "Bg", "relative_intensity": null, "raman_active": true, "kinetic_energy": "F 96%", "motion": "stretches Mo–F"}, {"frequency_cm-1": 551, "symmetry": "Au (∥ b)", "relative_intensity": 10, "raman_active": false, "kinetic_energy": "F 85%, Mo 15%", "motion": "stretches Mo–F"}, {"frequency_cm-1": 584, "symmetry": "Ag", "relative_intensity": null, "raman_active": true, "kinetic_energy": "F 100%", "motion": "stretches Mo–F and Mn–F"}, {"frequency_cm-1": 604, "symmetry": "Bg", "relative_intensity": null, "raman_active": true, "kinetic_energy": "F 95%", "motion": "stretches Mo–F and Mn–F"}]}, "ground_state": {"method": "r²SCAN+U", "program": "dft", "energy_above_hull_meV_per_atom": 38, "magnetic_order": "ferrimagnetic", "kind_of_order_is_decided_in_this_method": false}, "notes_on_the_results": {"notes": ["The Born charges, as means over directions and each element's atoms, are 2.53 for Mn, 3.35 for Mo and −1.18 for F. A line's dipole needn't follow from the mean Born charges, since their principal values run from −2.33 to −0.42 for F.", "The remaining notes are on the crystal's structure and ground state.", "The magnetic order is undecided, since the lowest states are too close to rank with confidence.", "The gap depends on the order: in r²SCAN+U and on the same k-points, another state, with opposed spins and no net moment, has a gap that is 0.10 eV wider."]}, "run_times": {"this_property": ["r²SCAN+U finite-difference Γ-point phonons with their ground state (14 atoms, 48 k-points, spin-polarised): 2.9 min on 16 vCPUs (Intel Xeon).", "r²SCAN+U single point with Berry-phase polarisation, 22 runs (14 atoms, 48 k-points, spin-polarised): 19 to 65 s each on 4 vCPUs (Intel Xeon), summing to 19 min.", "HSE06 single point (14 atoms, 16 k-points, spin-polarised): 24 s on 16 vCPUs (Intel Xeon).", "HSE06 DFPT permittivity and Born charges with their ground state (14 atoms, 16 k-points, further k-points of its own for the field's response, spin-polarised): 9.4 min on 16 vCPUs (Intel Xeon).", "Together these used 4.6 vCPU-hours."]}}